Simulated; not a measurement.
{"molecule": "MoCl(CO)5", "what": "How pentacarbonylchloromolybdenum ionises, takes up an electron and breaks into ions, in the gas", "formula": "C5ClMoO5", "ligands": {"CO": "carbonyl"}, "about": "Each species is calculated as one molecule in vacuum, in its lowest form found. Molecules are chosen to fill series, and some have never been made.", "series": ["The ions of MoCl(CO)ₙ, in the gas", "Ions by the loss of Cl from MoCl(CO)ₙ, in the gas", "Ions by the loss of CO from MoCl(CO)ₙ, in the gas"], "method": {"program": "PySCF 2.15.1, with density fitting. Our own code converges most of its orbitals, by direct minimisation, moves the atoms, and does some of its sums in a faster order.", "structures": "Relaxed in ωB97X-D3(BJ) and def2-TZVP (def2-SVP on C and H past 12 atoms), with core potentials beyond Kr, and with diffuse s and p functions for an anion. Differences of its forces gave the harmonic vibrations. Hirshfeld's charges and spins rest on spherical, spin-restricted Hartree–Fock atoms in their ground configurations, with fractional fillings.", "search": "A neutral's shapes, conformers and spins were searched with the learned potential OrbMol-v2, and then with DFT. Each ion was relaxed in its likely spins, first in def2-SVP, from the neutral's structure, from forms that the potential proposed and, with up to 8 atoms, from stretched and bent ones. It's the lowest form that any start reached, even if its bonds changed. Other isomers weren't searched for, and may lie lower.", "energies": "Differences of single points on those structures, with all electrons and scalar relativity (X2C), in x2c-TZVPPall with diffuse s, p and d functions (on H, x2c-TZVPall with a diffuse s). Each electronic state is the lowest found in ωB97X-D3(BJ), and the other methods start from it. Open shells are unrestricted, and so is a singlet where that was found to lower it. The main method is ωB97M-V, whose VV10 term is added after convergence, and B2GP-PLYP is a double hybrid. Each species has the spin that is lowest in ωB97M-V, unless all three other functionals put another lower. PBE0, and r²SCAN more so, tend to spread a hole or an extra electron too widely, which makes such ions too stable. An anion counts only if it holds its electron, in ωB97M-V and at its own structure, since the energy of one that doesn't depends on the basis.", "shared_terms": "Every method's value includes the same spin–orbit shift, from two-component X2C with Boettger's screening, in a split-valence basis, with 30% exact and 70% non-collinear Slater exchange, whose spin part is scaled where a transition metal's spin would otherwise change. In tests that scaling itself lowered a state by up to 0.14 eV (2% of an ionisation energy), and which states had it isn't recorded. The shift can also miss much of a degenerate level's lowering, which matters most in small radicals of heavy metals. Adiabatic values and thresholds are for 0 K, with the same unscaled zero-point energies. Vertical ones have none. An affinity is positive where the anion lies below the neutral.", "neutrals_whose_search_was_refined_in_PBE0-D3(BJ)_in_dft": ["Mo(CO)5", "CO"]}, "checks_against_measurements": ["On 24 measured vertical ionisation energies of transition metals' compounds (d⁰ and d¹⁰ halides and oxides, metallocenes and two carbonyls), ωB97M-V is off by a mean of 0.22 eV (2.3%), which passes the limit of 5% that was set beforehand, as do its trends. It had no case like this one, so this counts as unchecked.", "On 23 measured adiabatic ionisation energies of transition metals' compounds (small oxides, carbonyls, Cp compounds and three monofluorides), ωB97M-V is off by a mean of 0.22 eV (2.9%), which passes the limit of 5% that was set beforehand, as do its trends. It had no case like this one, so this counts as unchecked.", "On 36 measured adiabatic electron affinities of transition metals' compounds (mostly oxides and carbonyls, with only two halides), ωB97M-V is off by a mean of 0.20 eV (9.8%), which passes the limit of 12% that was set beforehand, as do its trends. It had no case like this one, so this counts as unchecked.", "On 14 measured vertical detachment energies (two thirds of them of metal halides' closed-shell anions), ωB97M-V is off by a mean of 0.13 eV (2.7%), but that is too few to judge. It gave no value for 1 more. Its mean signed error is -2.0%, and its largest is 0.22 eV. Its differences between related molecules are 17% off, and 5 of the 5 that are clearly not zero have the right sign. The other methods' mean errors are PBE0-D3(BJ) 11.1% on 14, r²SCAN-D4 15.0% on 14, B2GP-PLYP-D3(BJ) 5.4% on 14, CCSD(T) 1.2% on 14.", "On 16 measured thresholds of dissociative ionisation (of halomethanes, three hydrides and three carbonyls), ωB97M-V is off by a mean of 0.25 eV (2.1%), which passes the limit of 3% that was set beforehand, as do its trends. It had no case like this one, so this counts as unchecked.", "Vertical affinities and the other thresholds have no check of their own."], "check_of_the_search": "120 of these molecules, of up to 25 atoms, were drawn at random and calculated again from other starts, with twice the search. Of 63 main-group ones, 59 kept their ionisation energies and adiabatic affinity within 0.05 eV (about 0.5% of an ionisation energy), and in 1 a value changed by over 0.2 eV or only one search found the ion. Of 57 with a transition metal, 54 kept their ionisation energies and adiabatic affinity within 0.05 eV (about 0.5% of an ionisation energy), and in none a value changed by over 0.2 eV or only one search found the ion.", "check_in_a_second_code": "Psi4 1.11 repeated ωB97M-V's single points for 56 small molecules drawn at random, from its own first guess and with no search for the electronic state. Of 99 adiabatic ionisation energies and affinities, 88 agree within 0.02 eV (about 0.2% of an ionisation energy, or 1% of an affinity), and 9 differ by over 0.1 eV. In 8 of those Psi4's total energies are the higher, as they would be if it stopped in a higher state. The median difference is 0.3 meV. ", "doubts": ["Some of these results are doubtful; see the notes after them."], "ionisation": {"vertical_ionisation_energy": {"eV": {"ωB97M-V": 8.09, "PBE0-D3(BJ)": 8.25, "r²SCAN-D4": 8.28, "B2GP-PLYP-D3(BJ)": 8.29}, "agreement": "They agree on its sign, and span 0.20 eV (2% of ωB97M-V's).", "of_which_eV": {"spin–orbit": 0.0}}, "adiabatic_ionisation_energy": {"eV": {"ωB97M-V": 7.66, "PBE0-D3(BJ)": 7.96, "r²SCAN-D4": 8.09, "B2GP-PLYP-D3(BJ)": 7.99}, "agreement": "They agree on its sign, and span 0.43 eV (6% of ωB97M-V's).", "of_which_eV": {"zero-point": 0.0, "spin–orbit": 0.0}}, "the_ion's_relaxation_from_the_neutral's_structure_in_ωB97M-V_eV": -0.43, "the_orbital_that_is_emptied_in_ωB97M-V": {"percent_on": {"Mo 4d": 57, "Cl 3p": 16, "O 2p": 14, "C 2p": 10}, "rms_radius_Å": 2.0, "without_that_electron_it_is_a": "triplet"}}, "attachment": {"vertical_electron_affinity": {"eV": {"ωB97M-V": 2.92, "PBE0-D3(BJ)": 3.15, "r²SCAN-D4": 3.22, "B2GP-PLYP-D3(BJ)": 3.34}, "agreement": "They agree on its sign, and span 0.42 eV (14% of ωB97M-V's).", "of_which_eV": {"spin–orbit": -0.01}}, "adiabatic_electron_affinity": {"eV": {"ωB97M-V": 3.19, "PBE0-D3(BJ)": 3.48, "r²SCAN-D4": 3.59, "B2GP-PLYP-D3(BJ)": 3.67}, "agreement": "They agree on its sign, and span 0.48 eV (15% of ωB97M-V's).", "of_which_eV": {"zero-point": -0.02, "spin–orbit": -0.01}}, "anion's_vertical_detachment_energy": {"eV": {"ωB97M-V": 3.57, "PBE0-D3(BJ)": 3.75, "r²SCAN-D4": 3.78, "B2GP-PLYP-D3(BJ)": 3.94}, "agreement": "They agree on its sign, and span 0.37 eV (10% of ωB97M-V's).", "of_which_eV": {"spin–orbit": -0.02}}, "the_ion's_relaxation_from_the_neutral's_structure_in_ωB97M-V_eV": -0.29, "the_extra_electron's_orbital_in_the_relaxed_anion_in_ωB97M-V": {"percent_on": {"Mo 4d": 56, "O 2p": 17, "C 2p": 13, "Cl 3p": 12}, "rms_radius_Å": 2.0, "without_that_electron_it_is_a": "doublet"}}, "breaking": {"a_threshold_is": "The least energy that an electron has to bring, for two parts at rest in their lowest forms. An ion can appear later than that, since no barrier or rate of breaking is calculated, and attachment happens only at the molecule's resonances, which aren't calculated either. A negative threshold means that the step gives out energy. To break a bond into neutrals or an ion pair, an electron usually has to excite the molecule first, which can take several eV more than the energy given. Only the breaks that are listed were calculated, and another, such as one within a ligand or the loss of H2 or HX, may need less.", "breaks": [{"parts": [{"species": "Mo(CO)5", "name": "pentacarbonylmolybdenum", "spins": {"Mo(CO)5": "singlet", "Mo(CO)5⁺": "doublet", "Mo(CO)5⁻": "doublet"}, "in_ωB97M-V_eV": {"adiabatic ionisation energy": 7.85, "adiabatic electron affinity": 1.77}}, {"species": "Cl", "name": "chlorine atom", "spins": {"Cl": "doublet", "Cl⁺": "triplet", "Cl⁻": "singlet"}, "in_ωB97M-V_eV": {"adiabatic ionisation energy": 12.99, "adiabatic electron affinity": 3.59}}], "thresholds": [{"bond dissociation energy at 0 K": "MoCl(CO)5 → Mo(CO)5 + Cl", "eV": {"ωB97M-V": 2.83, "PBE0-D3(BJ)": 2.57, "r²SCAN-D4": 2.57, "B2GP-PLYP-D3(BJ)": 2.47}, "agreement": "They agree on its sign, and span 0.36 eV (13% of ωB97M-V's).", "of_which_eV": {"zero-point": 0.0, "spin–orbit": -0.04}}, {"dissociative ionisation": "e⁻ + MoCl(CO)5 → Mo(CO)5⁺ + Cl + 2 e⁻", "eV": {"ωB97M-V": 10.68, "PBE0-D3(BJ)": 10.87, "r²SCAN-D4": 11.06, "B2GP-PLYP-D3(BJ)": 10.88}, "agreement": "They agree on its sign, and span 0.38 eV (4% of ωB97M-V's).", "of_which_eV": {"zero-point": -0.03, "spin–orbit": -0.04}, "dissociation_energy_of_MoCl(CO)5⁺_into_these_in_ωB97M-V_eV": 3.02}, {"dissociative ionisation": "e⁻ + MoCl(CO)5 → Mo(CO)5 + Cl⁺ + 2 e⁻", "eV": {"ωB97M-V": 15.81, "PBE0-D3(BJ)": 15.54, "r²SCAN-D4": 15.6, "B2GP-PLYP-D3(BJ)": 15.36}, "agreement": "They agree on its sign, and span 0.45 eV (3% of ωB97M-V's).", "of_which_eV": {"zero-point": 0.0, "spin–orbit": -0.01}, "dissociation_energy_of_MoCl(CO)5⁺_into_these_in_ωB97M-V_eV": 8.15}, {"dissociative attachment": "e⁻ + MoCl(CO)5 → Mo(CO)5⁻ + Cl", "eV": {"ωB97M-V": 1.05, "PBE0-D3(BJ)": 0.57, "r²SCAN-D4": 0.43, "B2GP-PLYP-D3(BJ)": 0.52}, "agreement": "They agree on its sign, and span 0.62 eV (59% of ωB97M-V's).", "of_which_eV": {"zero-point": -0.03, "spin–orbit": -0.03}, "dissociation_energy_of_MoCl(CO)5⁻_into_these_in_ωB97M-V_eV": 4.25}, {"dissociative attachment": "e⁻ + MoCl(CO)5 → Mo(CO)5 + Cl⁻", "eV": {"ωB97M-V": -0.76, "PBE0-D3(BJ)": -0.95, "r²SCAN-D4": -1.0, "B2GP-PLYP-D3(BJ)": -1.03}, "agreement": "They agree on its sign, and span 0.27 eV (36% of ωB97M-V's).", "of_which_eV": {"zero-point": 0.0, "spin–orbit": 0.0}, "dissociation_energy_of_MoCl(CO)5⁻_into_these_in_ωB97M-V_eV": 2.43}, {"ion pair": "e⁻ + MoCl(CO)5 → Mo(CO)5⁺ + Cl⁻ + e⁻", "eV": {"ωB97M-V": 7.09, "PBE0-D3(BJ)": 7.35, "r²SCAN-D4": 7.49, "B2GP-PLYP-D3(BJ)": 7.37}, "agreement": "They agree on its sign, and span 0.40 eV (6% of ωB97M-V's).", "of_which_eV": {"zero-point": -0.03, "spin–orbit": 0.0}}]}, {"parts": [{"species": "MoCl(CO)4", "name": "tetracarbonylchloromolybdenum", "spins": {"MoCl(CO)4": "doublet", "MoCl(CO)4⁺": "singlet", "MoCl(CO)4⁻": "singlet"}, "in_ωB97M-V_eV": {"adiabatic ionisation energy": 7.94, "adiabatic electron affinity": 3.23}}, {"species": "CO", "name": "carbon monoxide", "spins": {"CO": "singlet", "CO⁺": "doublet"}, "in_ωB97M-V_eV": {"adiabatic ionisation energy": 14.21}, "notes": ["No form of CO⁻ was found that holds its electron and lies less than 1 eV above CO, in ωB97X-D3(BJ) and without zero-point energy."]}], "thresholds": [{"bond dissociation energy at 0 K": "MoCl(CO)5 → MoCl(CO)4 + CO", "eV": {"ωB97M-V": 1.06, "PBE0-D3(BJ)": 1.2, "r²SCAN-D4": 1.19, "B2GP-PLYP-D3(BJ)": 1.18}, "agreement": "They agree on its sign, and span 0.14 eV (13% of ωB97M-V's).", "of_which_eV": {"zero-point": -0.07, "spin–orbit": 0.0}}, {"dissociative ionisation": "e⁻ + MoCl(CO)5 → MoCl(CO)4⁺ + CO + 2 e⁻", "eV": {"ωB97M-V": 9.0, "PBE0-D3(BJ)": 9.21, "r²SCAN-D4": 9.27, "B2GP-PLYP-D3(BJ)": 9.18}, "agreement": "They agree on its sign, and span 0.27 eV (3% of ωB97M-V's).", "of_which_eV": {"zero-point": -0.04, "spin–orbit": 0.0}, "dissociation_energy_of_MoCl(CO)5⁺_into_these_in_ωB97M-V_eV": 1.34}, {"dissociative ionisation": "e⁻ + MoCl(CO)5 → MoCl(CO)4 + CO⁺ + 2 e⁻", "eV": {"ωB97M-V": 15.27, "PBE0-D3(BJ)": 15.18, "r²SCAN-D4": 15.03, "B2GP-PLYP-D3(BJ)": 15.2}, "agreement": "They agree on its sign, and span 0.24 eV (2% of ωB97M-V's).", "of_which_eV": {"zero-point": -0.07, "spin–orbit": 0.0}, "dissociation_energy_of_MoCl(CO)5⁺_into_these_in_ωB97M-V_eV": 7.61}, {"dissociative attachment": "e⁻ + MoCl(CO)5 → MoCl(CO)4⁻ + CO", "eV": {"ωB97M-V": -2.18, "PBE0-D3(BJ)": -2.3, "r²SCAN-D4": -2.39, "B2GP-PLYP-D3(BJ)": -2.54}, "agreement": "They agree on its sign, and span 0.36 eV (17% of ωB97M-V's).", "of_which_eV": {"zero-point": -0.06, "spin–orbit": 0.0}, "dissociation_energy_of_MoCl(CO)5⁻_into_these_in_ωB97M-V_eV": 1.01}, {"ion pair": "e⁻ + MoCl(CO)5 → MoCl(CO)4⁻ + CO⁺ + e⁻", "eV": {"ωB97M-V": 12.04, "PBE0-D3(BJ)": 11.67, "r²SCAN-D4": 11.44, "B2GP-PLYP-D3(BJ)": 11.49}, "agreement": "They agree on its sign, and span 0.60 eV (5% of ωB97M-V's).", "of_which_eV": {"zero-point": -0.06, "spin–orbit": 0.0}}]}], "notes": ["In ωB97M-V the lowest dissociative ionisation here is e⁻ + MoCl(CO)5 → MoCl(CO)4⁺ + CO + 2 e⁻, at 9.00 eV. It's the lowest in the other methods too.", "In ωB97M-V the lowest dissociative attachment here is e⁻ + MoCl(CO)5 → MoCl(CO)4⁻ + CO, at -2.18 eV. It's the lowest in the other methods too."]}, "structures": [{"species": "MoCl(CO)5", "spin": "doublet", "⟨S²⟩_in_ωB97M-V": 0.76, "spins_relaxed": ["doublet", "quartet", "sextet"], "starts_relaxed": {"by the learned potential": 28, "by DFT": 3}, "in_ωB97X-D3(BJ)": {"parts": [{"part": "Mo", "count": 1, "Hirshfeld_charge_e": 0.29, "Hirshfeld_spin": 0.6}, {"part": "Cl", "count": 1, "distances_Å": {"Mo–Cl": 2.411}, "Hirshfeld_charge_e": -0.31, "Hirshfeld_spin": 0.12}, {"part": "CO", "count": 4, "distances_Å": {"Mo–C": 2.086}, "Hirshfeld_charge_e": 0.02, "Hirshfeld_spin": 0.03}, {"part": "CO", "count": 1, "distances_Å": {"Mo–C": 2.033}, "Hirshfeld_charge_e": -0.06, "Hirshfeld_spin": 0.14}], "angles_degrees": {"C–Mo–C": [84, 85, 91, 92, 95, 177], "C–Mo–Cl": [88, 89, 180]}, "zero_point_energy_eV": 1.13, "atoms_Å": "Mo 0.000 0.000 0.000; Cl 0.737 1.130 1.998; C 1.323 -1.549 0.449; O 2.061 -2.374 0.680; C -1.592 -0.775 1.100; O -2.470 -1.167 1.697; C -0.624 -0.956 -1.682; O -0.974 -1.492 -2.625; C -1.290 1.599 -0.360; O -2.009 2.455 -0.534; C 1.627 0.835 -1.002; O 2.527 1.270 -1.531"}}, {"species": "MoCl(CO)5⁺", "spin": "triplet", "⟨S²⟩_in_ωB97M-V": 2.01, "spins_relaxed": ["singlet", "triplet"], "electronic_energies_of_other_low_spins_over_this_one_eV": {"singlet": {"ωB97M-V": 0.24, "PBE0-D3(BJ)": 0.21, "r²SCAN-D4": 0.2, "B2GP-PLYP-D3(BJ)": 0.19, "note": "This is a mixture of spins (⟨S²⟩ is 1.01 in ωB97M-V), so the pure singlet's gap may differ much. It's probably about twice as large."}}, "starts_relaxed": {"by the learned potential": 34, "by DFT": 5}, "in_ωB97X-D3(BJ)": {"parts": [{"part": "Mo", "count": 1, "Hirshfeld_charge_e": 0.41, "Hirshfeld_spin": 1.27}, {"part": "Cl", "count": 1, "distances_Å": {"Mo–Cl": 2.28}, "Hirshfeld_charge_e": -0.11, "Hirshfeld_spin": 0.32}, {"part": "CO", "count": 4, "distances_Å": {"Mo–C": 2.136}, "Hirshfeld_charge_e": 0.13, "Hirshfeld_spin": 0.06}, {"part": "CO", "count": 1, "distances_Å": {"Mo–C": 2.189}, "Hirshfeld_charge_e": 0.17, "Hirshfeld_spin": 0.19}], "angles_degrees": {"C–Mo–C": [90, 91, 179], "C–Mo–Cl": [89, 90, 180]}, "zero_point_energy_eV": 1.127, "atoms_Å": "Mo 0.000 0.000 0.000; Cl 0.693 1.067 1.892; C 1.269 -1.649 0.484; O 1.941 -2.501 0.764; C -1.586 -0.895 1.116; O -2.408 -1.352 1.726; C -0.672 -1.025 -1.814; O -1.013 -1.550 -2.743; C -1.254 1.669 -0.452; O -1.900 2.560 -0.665; C 1.598 0.918 -1.079; O 2.446 1.415 -1.620"}}, {"species": "MoCl(CO)5⁻", "spin": "singlet", "spins_relaxed": ["singlet", "triplet"], "starts_relaxed": {"by the learned potential": 23, "by DFT": 3}, "in_ωB97X-D3(BJ)": {"parts": [{"part": "Mo", "count": 1, "Hirshfeld_charge_e": 0.17}, {"part": "Cl", "count": 1, "distances_Å": {"Mo–Cl": 2.563}, "Hirshfeld_charge_e": -0.46}, {"part": "CO", "count": 4, "distances_Å": {"Mo–C": 2.044}, "Hirshfeld_charge_e": -0.11}, {"part": "CO", "count": 1, "distances_Å": {"Mo–C": 1.942}, "Hirshfeld_charge_e": -0.27}], "angles_degrees": {"C–Mo–C": [90, 179, 180], "C–Mo–Cl": [90, 180]}, "zero_point_energy_eV": 1.148, "atoms_Å": "Mo 0.000 0.000 0.000; Cl 0.764 1.167 2.150; C 1.165 -1.612 0.472; O 1.800 -2.536 0.700; C -1.563 -0.842 1.013; O -2.450 -1.338 1.539; C -0.581 -0.886 -1.627; O -0.929 -1.418 -2.601; C -1.161 1.620 -0.456; O -1.822 2.507 -0.747; C 1.565 0.838 -1.015; O 2.424 1.285 -1.624"}}], "notes_on_the_results": {"doubts": ["ωB97M-V lies 0.49 eV outside the other functionals' range for e⁻ + MoCl(CO)5 → Mo(CO)5⁻ + Cl (and over 0.3 eV for the adiabatic ionisation energy and 1 more threshold), so the main value is unsure. In smaller compounds of transition metals where it did so, CCSD(T) usually lay towards the others.", "The methods disagree on the spin of MoCl(CO)4⁺: the triplet is lower in ωB97M-V, by up to 0.02 eV. The relaxed MoCl(CO)4⁺ is taken as the singlet in every method."]}, "run_times": ["search over shapes, conformers and spins, with the learned potential OrbMol-v2, 2 runs (10 to 12 atoms): 24 to 60 s each on 4 vCPUs (AMD EPYC, Intel Xeon).", "ωB97X-D3(BJ) relaxations of a neutral species, with its vibrations, and its single points in four functionals and with spin–orbit coupling, and its ions at that structure, its Hartree–Fock orbitals and its dipole in small fields, in PySCF (12 atoms): 3,334 s on 16 vCPUs (AMD EPYC).", "search over the ions' shapes, conformers and spins, with the learned potential OrbMol-v2, 3 runs (10 to 12 atoms): 62 to 84 s each on 4 vCPUs (AMD EPYC).", "ωB97X-D3(BJ) relaxations of a cation, with its vibrations, and its single points in four functionals and with spin–orbit coupling, in PySCF (12 atoms): 2,909 s on 16 vCPUs (AMD EPYC).", "ωB97X-D3(BJ) relaxations of an anion, with its vibrations, and its single points in four functionals and with spin–orbit coupling, in PySCF (12 atoms): 2,357 s on 16 vCPUs (AMD EPYC).", "ωB97X-D3(BJ) relaxations of a neutral species, with its vibrations, and its single points in four functionals and with spin–orbit coupling, and its ions at that structure, its Hartree–Fock orbitals and its dipole in small fields, in PySCF, 2 runs (10 to 11 atoms): 2,296 to 4,303 s each on 8 vCPUs (AMD EPYC, Intel Xeon).", "ωB97X-D3(BJ) relaxations of a cation, with its vibrations, and its single points in four functionals and with spin–orbit coupling, in PySCF, 2 runs (10 to 11 atoms): 2,921 to 4,639 s each on 8 vCPUs (AMD EPYC).", "ωB97X-D3(BJ) relaxations of an anion, with its vibrations, and its single points in four functionals and with spin–orbit coupling, in PySCF, 2 runs (10 to 11 atoms): 2,907 to 5,118 s each on 8 vCPUs (AMD EPYC, Intel Xeon).", "ωB97X-D3(BJ) relaxations of a neutral species, with its vibrations, and its single points in four functionals and with spin–orbit coupling, and its ions at that structure, its Hartree–Fock orbitals and its dipole in small fields, in PySCF, 2 runs (1 to 2 atoms): 20 to 21 s each on 4 vCPUs (AMD EPYC).", "ωB97X-D3(BJ) relaxations of a cation, with its vibrations, and its single points in four functionals and with spin–orbit coupling, in PySCF, 2 runs (1 to 2 atoms): 14 to 26 s each on 4 vCPUs (AMD EPYC).", "ωB97X-D3(BJ) relaxations of an anion, with its vibrations, and its single points in four functionals and with spin–orbit coupling, in PySCF (1 atoms): 13 s on 4 vCPUs (AMD EPYC).", "ωB97X-D3(BJ) relaxations of an anion, in PySCF (2 atoms): 14 s on 4 vCPUs (AMD EPYC)."]}